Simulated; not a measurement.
{"formula": "Ba3Pd3Au", "space_group": "C2/m", "property": "orbital make-up of the electronic states", "method": {"name": "r²SCAN, with Löwdin's projections of the states", "program": "our DFT code", "known_error": "In our tests on 61 crystals, our DFT code and VASP agreed within 0.05 eV on a centre and 1 point on a share nine times in ten, but another choice of orbitals often changes a share by 10 to 60% of itself, and typically moves a centre by 0.1 eV, or by 0.3 for an early metal's d and 0.7 for a metal's p."}, "notes": ["Our DFT code projects the states on free atoms' orbitals, made orthogonal by Löwdin's method, and our own script averages over energy, so counts and shares are approximate.", "A shell's centre is the mean energy of the middle 80% of its filled states, over all its element's atoms, and its marks are the means around their 10% and 90% points. Its count includes its share of the bonds, so a formally empty shell has one too.", "Energies are from the Fermi level, and states are counted down to −12 eV, or −17 for Ba 5p. A shell may have gaps between its marks, so its centre is a mean and needn't be a level. Weight in a distant band can pull a mark far out, and the centre too.", "Densities of states are of both spins, and are converged to about 5%, except beside narrow peaks and in dips. Those at the Fermi level are averaged over about 0.1 eV, so beside a steep edge they take in its tail.", "The empty d shell of Ba is projected on for the shares, and not for the counts.", "The d shell of Ba is wide enough to take in part of the neighbours' states, so its weight at the Fermi level can be too high.", "These states are calculated without spin–orbit coupling, which would split Au 5d and Ba 5p."], "caution": "Some of these results are doubtful; see the notes after them.", "values": {"filled_shells": {"Ba 5p": {"electrons_per_atom": 6.0, "centre_eV": -13.75, "lower_mark_eV": -14.1, "upper_mark_eV": -13.5}, "Pd 4d": {"electrons_per_atom": 9.7, "centre_eV": -2.32, "lower_mark_eV": -3.4, "upper_mark_eV": -1.5}, "Au 5d": {"electrons_per_atom": 9.8, "centre_eV": -4.53, "lower_mark_eV": -4.9, "upper_mark_eV": -3.0}}, "states_at_the_fermi_level_per_eV_per_atom": 0.3, "mean_states_per_eV_per_atom_in_ranges_from_the_fermi_level": {"−1.5 to 0 eV": 0.56, "−0.3 to 0 eV": 0.29, "0 to 0.3 eV": 0.32, "0 to 1.5 eV": 0.57}, "shares_at_the_fermi_level_percent": {"Ba 5d": 41, "Pd 4d": 16, "Au 5d": 3, "the rest": 40}, "states_at_the_fermi_level_per_eV_per_atom_of_its_element": {"Ba 5d": 0.29, "Pd 4d": 0.11, "Au 5d": 0.064}}, "structure": {"cell": {"a": 11.709, "b": 4.592, "c": 16.208, "beta": 108.74}, "sites": [["Ba", "4i", 0.0386, 0, 0.2747], ["Ba", "4i", 0.1717, 0, 0.5762], ["Ba", "4i", 0.325, 0, 0.9035], ["Pd", "4i", 0.0518, 0, 0.9388], ["Pd", "4i", 0.3296, 0, 0.2784], ["Pd", "4i", 0.464, 0, 0.5744], ["Au", "4i", 0.3949, 0, 0.1291]], "relaxed_in": "r²SCAN", "starting_structure": "a calculated one from the Alexandria database"}, "ground_state": {"method": "r²SCAN", "program": "our DFT code", "energy_above_hull_meV_per_atom": 56, "magnetic_order": "none"}, "notes_on_the_results": {"notes": ["Within 1.5 eV of the Fermi level the density of states, per eV and atom and averaged over about 0.1 eV, is highest (1.33) at the lower end of that range. Within 1.5 eV of the Fermi level it is lowest (0.28) at −0.15 eV.", "The rest of the states lies in shells that aren't named, such as most elements' outer s, or in no orbital, as between the atoms. At the Fermi level it is so large that the named shells are a poor description. Most metals' empty p shells aren't projected on, so their neighbours' counts and shares take in part of that weight."]}, "run_times": {"this_property": ["Our DFT code, r²SCAN single point with density of states, 2 runs (14 atoms, 9×9×9 k-mesh, 16×16×16 k-mesh for the density of states): 5.2 to 5.3 min each on 16 vCPUs (AMD EPYC).", "Of these, the runs added for the analysis of the shells (methods run: r²SCAN) used 85 vCPU-minutes.", "Of these, the runs added for the analysis of the Fermi level (methods run: r²SCAN) used 83 vCPU-minutes.", "A calculation may also rest on runs that weren't added for it."]}}